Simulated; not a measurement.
{"formula": "V5Pd4Pt", "space_group": "P4/mmm", "property": "orbital make-up of the electronic states", "method": {"name": "r²SCAN, with Löwdin's projections of the states", "program": "our DFT code", "known_error": "In our tests on 61 crystals, our DFT code and VASP agreed within 0.05 eV on a centre and 1 point on a share nine times in ten, but another choice of orbitals often changes a share by 10 to 60% of itself, and typically moves a centre by 0.1 eV, or by 0.3 for an early metal's d and 0.7 for a metal's p."}, "notes": ["Our DFT code projects the states on free atoms' orbitals, made orthogonal by Löwdin's method, and our own script averages over energy, so counts and shares are approximate.", "A shell's centre is the mean energy of the middle 80% of its filled states, over all its element's atoms, and its marks are the means around their 10% and 90% points. Its count includes its share of the bonds, so a formally empty shell has one too.", "Energies are from the Fermi level, and states are counted down to −12 eV, or −17 for V 3d. A shell may have gaps between its marks, so its centre is a mean and needn't be a level. Weight in a distant band can pull a mark far out, and the centre too.", "Densities of states are of both spins, and are converged to about 5%, except beside narrow peaks and in dips. Those at the Fermi level are averaged over about 0.1 eV, so beside a steep edge they take in its tail.", "The rest of the states lies in shells that aren't named, such as most elements' outer s, or in no orbital, as between the atoms. Most metals' empty p shells aren't projected on, so their neighbours' counts and shares take in part of that weight.", "These states are calculated without spin–orbit coupling, which would split Pt 5d.", "The remaining notes are on the crystal's structure and ground state.", "r²SCAN can give a metal moments that are too large, or that the real one lacks, and can choose the wrong order."], "values": {"filled_shells": {"V 3d": {"electrons_per_atom": 3.8, "centre_eV": -1.68, "lower_mark_eV": -4.7, "upper_mark_eV": -0.3}, "Pd 4d": {"electrons_per_atom": 9.2, "centre_eV": -3.84, "lower_mark_eV": -5.3, "upper_mark_eV": -1.9}, "Pt 5d": {"electrons_per_atom": 8.8, "centre_eV": -4.38, "lower_mark_eV": -6.2, "upper_mark_eV": -2.1}}, "states_at_the_fermi_level_per_eV_per_atom": 1.0, "mean_states_per_eV_per_atom_in_ranges_from_the_fermi_level": {"−1.5 to 0 eV": 1.09, "−0.3 to 0 eV": 0.83, "0 to 0.3 eV": 1.08, "0 to 1.5 eV": 0.81}, "shares_at_the_fermi_level_percent": {"V 3d": 72, "Pd 4d": 16, "Pt 5d": 4, "the rest": 9}, "states_at_the_fermi_level_per_eV_per_atom_of_its_element": {"V 3d": 1.43, "Pd 4d": 0.4, "Pt 5d": 0.35}}, "structure": {"cell": {"a": 2.714, "c": 19.331}, "sites": [["V", "1a", 0, 0, 0], ["V", "2g", 0, 0, 0.1998], ["V", "2g", 0, 0, 0.4001], ["Pd", "2h", 0.5, 0.5, 0.1], ["Pd", "2h", 0.5, 0.5, 0.3], ["Pt", "1d", 0.5, 0.5, 0.5]], "relaxed_in": "r²SCAN", "starting_structure": "a calculated one from the Alexandria database"}, "ground_state": {"method": "r²SCAN", "program": "our DFT code", "energy_above_hull_meV_per_atom": 81, "magnetic_order": "antiferromagnetic"}, "notes_on_the_results": {"notes": ["Within 1.5 eV of the Fermi level the density of states, per eV and atom and averaged over about 0.1 eV, is highest (1.47) at the upper end of that range. Within 1.5 eV of the Fermi level it is lowest (0.25) at +1.15 eV."]}, "run_times": {"this_property": ["Our DFT code, r²SCAN single point with density of states (20 atoms, 243 k-points, 1,156-point k-mesh for the density of states, spin-polarised): 85 s on 16 vCPUs (Intel Xeon)."]}}